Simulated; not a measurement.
{"formula": "MgTiAgAu", "space_group": "F-43m", "property": "Bader charges", "method": {"name": "r²SCAN, with Bader's analysis of the density", "program": "our DFT code", "known_error": "In our tests on over 100 crystals, our DFT code's and VASP's mean charges of an element differed by 0.01 e in the median, and by about 0.3 e at most, in perchlorates, where our DFT code's match a calculation with all the electrons."}, "notes": ["A Bader charge is not an oxidation state: in a salt it's usually smaller, and in an alloy it also counts how the atoms share the space.", "Our own script averages the atoms' charges, and gives any maximum of the density on a bond between two like atoms of a non-metal or metalloid to those atoms.", "Electrons between the atoms, as in an electride, count as an atom's unless the density has a maximum there.", "The values leave out spin–orbit coupling."], "caution": "The crystal's structure or ground state is in some doubt; see the notes after the results.", "values": {"mean_charges_e": {"Mg": 1.59, "Ti": 1.42, "Ag": -1.05, "Au": -1.96}, "mean_basin_volumes_Å3": {"Mg": 5.6, "Ti": 11.2, "Ag": 23.0, "Au": 28.7}}, "structure": {"cell": {"a": 6.497}, "sites": [["Mg", "4a", 0, 0, 0], ["Ti", "4b", 0.5, 0.5, 0.5], ["Ag", "4c", 0.25, 0.25, 0.25], ["Au", "4d", 0.75, 0.75, 0.75]], "relaxed_in": "r²SCAN", "starting_structure": "a calculated one from the Open Quantum Materials Database"}, "ground_state": {"method": "r²SCAN", "program": "our DFT code", "energy_above_hull_meV_per_atom": 91, "magnetic_order": "antiferromagnetic", "kind_of_order_is_decided_in_this_method": false}, "notes_on_the_results": {"notes": ["The remaining notes are on the crystal's structure and ground state.", "The magnetic order is undecided, since the lowest states are too close to rank with confidence. Only some starts reach its moments, and DFT often gives such a metal moments that the real one lacks, so this one's may not be real."]}, "run_times": {"this_property": ["Our DFT code, r²SCAN single point with Bader charges (8 atoms, 1,728 k-points, spin-polarised): 38 s on 16 vCPUs (AMD EPYC)."]}}